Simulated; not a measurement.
{"series": "Ru adatoms on Cu(100), with a solute in a quarter of its top layer", "what_changes": "the solute", "about": "These values are gathered from the members' own records, and the series may have further members that aren't given here. A pair of members is compared in the methods that have both. The methods disagree on it if two put it in opposite orders, each by more than any stated margin, and it's otherwise too close to tell if one is within that margin. Signs are counted likewise. A percentage is null where the mean size is within the margin. Agreement between methods doesn't show that they're right.", "quantities": [{"quantity": "barrier for hopping, in the easiest direction, in eV", "methods_and_checks": [{"for": ["none"], "about": "Plane-wave PAW in the DFT code. Sites and paths were searched on a learned potential that was corrected to each member's first method, and were converged in every semilocal one, while any hybrid's values are single points. A barrier for hopping is the highest saddle on the lowest route that was found from the adatom's lowest site to a copy of it, less that site's energy. On flat faces, mostly of metals, r²SCAN+rVV10's barriers have a median error of 26% against 87 measurements, which misses our mark of 20%."}, {"for": ["Mg", "Al", "Si", "Ti", "Cr", "Mn", "Co", "Ni", "Zn", "Ga", "Ge", "Mo", "Ru", "Pd", "Ag", "Ir", "Pt", "Au"], "about": "Plane-wave PAW in the DFT code. Sites and paths were searched on a learned potential that was corrected to each member's first method, and were converged in every semilocal one, while any hybrid's values are single points. A barrier for hopping is the highest saddle on the lowest route that was found from the adatom's lowest site to a copy of it, less that site's energy. On flat faces, mostly of metals, r²SCAN+rVV10's barriers have a median error of 26% against 87 measurements, which misses our mark of 20%. No strained, capped, alloyed or partly covered metal was among them."}], "members": [{"member": "none", "r²SCAN+rVV10": 0.73, "PBEsol": 0.93, "RPBE": 0.771}, {"member": "Mg", "note": "Its own record lists a doubt, and the adatom is only metastable on the surface. A rearranged structure has an adsorption energy of -4.86 eV in r²SCAN+rVV10.", "r²SCAN+rVV10": 0.845, "PBEsol": 0.931, "RPBE": 0.772}, {"member": "Al", "note": "Its own record lists a doubt.", "r²SCAN+rVV10": 0.847, "PBEsol": 0.948, "RPBE": 0.956}, {"member": "Si", "note": "Its own record lists a doubt, and the adatom is only metastable on the surface. A rearranged structure has an adsorption energy of -5.42 eV in r²SCAN+rVV10.", "r²SCAN+rVV10": 1.505, "PBEsol": 1.633, "RPBE": 1.346}, {"member": "Ti", "note": "Its own record lists a doubt, and the adatom is only metastable on the surface.", "PBEsol": 1.199, "r²SCAN+rVV10": 1.211, "RPBE": 1.105}, {"member": "Cr", "note": "Its own record lists a doubt.", "PBEsol": 1.364, "r²SCAN+rVV10": 0.674, "RPBE": 0.998}, {"member": "Mn", "note": "Its own record lists a doubt.", "PBEsol": 1.134, "r²SCAN+rVV10": 0.609, "RPBE": 0.858}, {"member": "Co", "note": "Its own record lists a doubt.", "PBEsol": 1.558, "r²SCAN+rVV10": 1.048, "RPBE": 1.349}, {"member": "Ni", "r²SCAN+rVV10": 1.176, "PBEsol": 1.301, "RPBE": 1.16}, {"member": "Zn", "r²SCAN+rVV10": 0.879, "PBEsol": 1.013, "RPBE": 0.867}, {"member": "Ga", "r²SCAN+rVV10": 0.878, "PBEsol": 0.954, "RPBE": 0.869}, {"member": "Ge", "note": "Its own record lists a doubt, and the adatom is only metastable on the surface. A rearranged structure has an adsorption energy of -5.38 eV in r²SCAN+rVV10.", "r²SCAN+rVV10": 0.972, "PBEsol": 0.987}, {"member": "Mo", "note": "Its own record lists a doubt.", "PBEsol": 1.078, "r²SCAN+rVV10": 1.197, "RPBE": 1.158}, {"member": "Ru", "note": "Its own record lists a doubt.", "PBEsol": 1.119, "r²SCAN+rVV10": 0.956, "RPBE": 1.013}, {"member": "Pd", "r²SCAN+rVV10": 0.801, "PBEsol": 0.984, "RPBE": 0.807}, {"member": "Ag", "note": "Its own record lists a doubt, and the adatom is only metastable on the surface. A rearranged structure has an adsorption energy of -4.69 eV in r²SCAN+rVV10.", "r²SCAN+rVV10": 0.611, "PBEsol": 0.794, "RPBE": 0.633}, {"member": "Ir", "note": "Its own record lists a doubt, and the adatom is only metastable on the surface. A rearranged structure has an adsorption energy of -5.29 eV in r²SCAN+rVV10.", "r²SCAN+rVV10": 1.019, "PBEsol": 1.117, "RPBE": 1.093}, {"member": "Pt", "note": "Its own record lists a doubt, and the adatom is only metastable on the surface.", "r²SCAN+rVV10": 0.772, "PBEsol": 0.952, "RPBE": 0.817}, {"member": "Au", "note": "Its own record lists a doubt, and the adatom is only metastable on the surface. A rearranged structure has an adsorption energy of -4.56 eV in r²SCAN+rVV10.", "r²SCAN+rVV10": 0.596, "PBEsol": 0.775, "RPBE": 0.651}], "agreement": {"margin": 0.02, "all methods": {"on_each_member's_sign": {"agree": 19, "disagree": 0}, "on_each_pair's_order": {"agree": 117, "disagree": 37, "too_close_to_tell": 17}}, "PBEsol against r²SCAN+rVV10": {"on_each_member's_sign": {"agree": 19, "disagree": 0}, "on_each_pair's_order": {"agree": 121, "disagree": 34, "too_close_to_tell": 16}, "mean_difference": 0.181, "mean_absolute_difference_as_percent_of_the_mean_size": 21.4, "mean_absolute_difference_in_changes_between_members_as_percent_of_their_mean_size": 72.4}, "RPBE against r²SCAN+rVV10": {"on_each_member's_sign": {"agree": 18, "disagree": 0}, "on_each_pair's_order": {"agree": 120, "disagree": 19, "too_close_to_tell": 14}, "mean_difference": 0.0483, "mean_absolute_difference_as_percent_of_the_mean_size": 10.4, "mean_absolute_difference_in_changes_between_members_as_percent_of_their_mean_size": 50.7}}}, {"quantity": "barrier for exchange with a surface atom, in eV", "methods_and_checks": [{"for": ["none"], "about": "Plane-wave PAW in the DFT code. Sites and paths were searched on a learned potential that was corrected to each member's first method, and were converged in every semilocal one, while any hybrid's values are single points. In an exchange the adatom takes a surface atom's place, and that atom becomes the adatom. On flat faces, mostly of metals, r²SCAN+rVV10's barriers have a median error of 26% against 87 measurements, which misses our mark of 20%."}, {"for": ["Al", "Si", "Mn", "Co", "Ni", "Zn", "Ga", "Ge", "Mo", "Pt"], "about": "Plane-wave PAW in the DFT code. Sites and paths were searched on a learned potential that was corrected to each member's first method, and were converged in every semilocal one, while any hybrid's values are single points. In an exchange the adatom takes a surface atom's place, and that atom becomes the adatom. On flat faces, mostly of metals, r²SCAN+rVV10's barriers have a median error of 26% against 87 measurements, which misses our mark of 20%. No strained, capped, alloyed or partly covered metal was among them."}], "members": [{"member": "none", "r²SCAN+rVV10": 0.776, "PBEsol": 0.704, "RPBE": 0.603}, {"member": "Al", "note": "Its own record lists a doubt.", "r²SCAN+rVV10": 0.956, "PBEsol": 0.766, "RPBE": 0.672}, {"member": "Si", "note": "Its own record lists a doubt, and the adatom is only metastable on the surface. A rearranged structure has an adsorption energy of -5.42 eV in r²SCAN+rVV10.", "r²SCAN+rVV10": 0.181, "PBEsol": 0.124, "RPBE": 0.047}, {"member": "Mn", "note": "Its own record lists a doubt.", "PBEsol": 0.852, "r²SCAN+rVV10": 1.042, "RPBE": 0.761}, {"member": "Co", "note": "Its own record lists a doubt.", "PBEsol": 0.597, "r²SCAN+rVV10": 0.805, "RPBE": 0.562}, {"member": "Ni", "r²SCAN+rVV10": 0.863, "PBEsol": 0.689, "RPBE": 0.628}, {"member": "Zn", "r²SCAN+rVV10": 0.748, "PBEsol": 0.598, "RPBE": 0.564}, {"member": "Ga", "r²SCAN+rVV10": 0.595, "PBEsol": 0.449, "RPBE": 0.415}, {"member": "Ge", "note": "Its own record lists a doubt, and the adatom is only metastable on the surface. A rearranged structure has an adsorption energy of -5.38 eV in r²SCAN+rVV10.", "r²SCAN+rVV10": 0.269, "PBEsol": 0.19, "RPBE": 0.143}, {"member": "Mo", "note": "Its own record lists a doubt.", "PBEsol": 0.831, "r²SCAN+rVV10": 0.884, "RPBE": 0.737}, {"member": "Pt", "note": "Its own record lists a doubt, and the adatom is only metastable on the surface.", "RPBE": 0.687}], "agreement": {"margin": 0.02, "all methods": {"on_each_member's_sign": {"agree": 10, "disagree": 0}, "on_each_pair's_order": {"agree": 41, "disagree": 2, "too_close_to_tell": 2}}, "r²SCAN+rVV10 against RPBE": {"on_each_member's_sign": {"agree": 10, "disagree": 0}, "on_each_pair's_order": {"agree": 42, "disagree": 2, "too_close_to_tell": 1}, "mean_difference": 0.199, "mean_absolute_difference_as_percent_of_the_mean_size": 38.7, "mean_absolute_difference_in_changes_between_members_as_percent_of_their_mean_size": 25.8}, "PBEsol against RPBE": {"on_each_member's_sign": {"agree": 10, "disagree": 0}, "on_each_pair's_order": {"agree": 43, "disagree": 0, "too_close_to_tell": 2}, "mean_difference": 0.0668, "mean_absolute_difference_as_percent_of_the_mean_size": 13.0, "mean_absolute_difference_in_changes_between_members_as_percent_of_their_mean_size": 12.1}}}, {"quantity": "adsorption energy, in eV", "methods_and_checks": ["Plane-wave PAW in the DFT code. Sites and paths were searched on a learned potential that was corrected to each member's first method, and were converged in every semilocal one, while any hybrid's values are single points. An adsorption energy is from the clean slab and the free atom, and is negative where the atom binds. Against 26 measured adsorption energies of metal atoms, nearly all on metals, r²SCAN+rVV10's median error is 26% (0.53 eV; always guessing the measured median gives 15%), and it binds too strongly in 21. That misses our mark of 10%."], "members": [{"member": "none", "r²SCAN+rVV10": -3.853, "PBEsol": -4.521, "RPBE": -3.184}, {"member": "Mg", "note": "Its own record lists a doubt, and the adatom is only metastable on the surface. A rearranged structure has an adsorption energy of -4.86 eV in r²SCAN+rVV10.", "r²SCAN+rVV10": -3.907, "PBEsol": -4.559, "RPBE": -3.322}, {"member": "Al", "note": "Its own record lists a doubt.", "r²SCAN+rVV10": -4.222, "PBEsol": -4.936, "RPBE": -3.68}, {"member": "Si", "note": "Its own record lists a doubt, and the adatom is only metastable on the surface. A rearranged structure has an adsorption energy of -5.42 eV in r²SCAN+rVV10.", "r²SCAN+rVV10": -4.369, "PBEsol": -5.307, "RPBE": -4.029}, {"member": "Ti", "note": "Its own record lists a doubt, and the adatom is only metastable on the surface.", "PBEsol": -6.799, "r²SCAN+rVV10": -5.669, "RPBE": -5.325}, {"member": "Cr", "note": "Its own record lists a doubt.", "PBEsol": -5.753, "r²SCAN+rVV10": -4.396, "RPBE": -4.076}, {"member": "Mn", "note": "Its own record lists a doubt.", "PBEsol": -5.25, "r²SCAN+rVV10": -4.122, "RPBE": -3.719}, {"member": "Co", "note": "Its own record lists a doubt.", "PBEsol": -5.367, "r²SCAN+rVV10": -4.323, "RPBE": -3.905}, {"member": "Ni", "r²SCAN+rVV10": -4.302, "PBEsol": -4.901, "RPBE": -3.569}, {"member": "Zn", "r²SCAN+rVV10": -3.9, "PBEsol": -4.555, "RPBE": -3.257}, {"member": "Ga", "r²SCAN+rVV10": -4.053, "PBEsol": -4.747, "RPBE": -3.455}, {"member": "Ge", "note": "Its own record lists a doubt, and the adatom is only metastable on the surface. A rearranged structure has an adsorption energy of -5.38 eV in r²SCAN+rVV10.", "r²SCAN+rVV10": -3.91, "PBEsol": -4.693, "RPBE": -3.369}, {"member": "Zr", "note": "Its own record lists a doubt, and the adatom is only metastable on the surface. In r²SCAN+rVV10 its slab has a lower, reconstructed top layer, from which any adsorption energy counts.", "r²SCAN+rVV10": -5.47, "PBEsol": -6.455, "RPBE": -5.076}, {"member": "Mo", "note": "Its own record lists a doubt.", "PBEsol": -6.539, "r²SCAN+rVV10": -5.31, "RPBE": -5.013}, {"member": "Ru", "note": "Its own record lists a doubt.", "PBEsol": -5.633, "r²SCAN+rVV10": -4.72, "RPBE": -4.239}, {"member": "Pd", "r²SCAN+rVV10": -3.79, "PBEsol": -4.418, "RPBE": -3.091}, {"member": "Ag", "note": "Its own record lists a doubt, and the adatom is only metastable on the surface. A rearranged structure has an adsorption energy of -4.69 eV in r²SCAN+rVV10.", "r²SCAN+rVV10": -3.598, "PBEsol": -4.228, "RPBE": -2.91}, {"member": "In", "note": "Its own record lists a doubt, and the adatom is only metastable on the surface. A rearranged structure has an adsorption energy of -5.30 eV in r²SCAN+rVV10.", "r²SCAN+rVV10": -3.819, "PBEsol": -4.452, "RPBE": -3.181}, {"member": "Sb", "note": "Its own record lists a doubt, and the adatom is only metastable on the surface. A rearranged structure has an adsorption energy of -5.70 eV in r²SCAN+rVV10.", "r²SCAN+rVV10": -3.519, "PBEsol": -4.243, "RPBE": -2.954}, {"member": "Ta", "note": "Its own record lists a doubt, and the adatom is only metastable on the surface. A rearranged structure has an adsorption energy of -6.69 eV in r²SCAN+rVV10. In r²SCAN+rVV10, PBEsol and RPBE its slab has a lower, reconstructed top layer, from which any adsorption energy counts.", "r²SCAN+rVV10": -5.926, "PBEsol": -6.849, "RPBE": -5.495}, {"member": "W", "note": "Its own record lists a doubt, and the adatom is only metastable on the surface. A rearranged structure has an adsorption energy of -7.88 eV in PBEsol. In PBEsol, r²SCAN+rVV10 and RPBE its slab has a lower, reconstructed top layer, from which any adsorption energy counts.", "PBEsol": -7.051, "r²SCAN+rVV10": -6.015, "RPBE": -5.601}, {"member": "Ir", "note": "Its own record lists a doubt, and the adatom is only metastable on the surface. A rearranged structure has an adsorption energy of -5.29 eV in r²SCAN+rVV10.", "r²SCAN+rVV10": -4.639, "PBEsol": -5.355, "RPBE": -3.992}, {"member": "Pt", "note": "Its own record lists a doubt, and the adatom is only metastable on the surface.", "r²SCAN+rVV10": -4.032, "PBEsol": -4.671, "RPBE": -3.337}, {"member": "Au", "note": "Its own record lists a doubt, and the adatom is only metastable on the surface. A rearranged structure has an adsorption energy of -4.56 eV in r²SCAN+rVV10.", "r²SCAN+rVV10": -3.669, "PBEsol": -4.322, "RPBE": -2.995}], "agreement": {"margin": 0.02, "all methods": {"on_each_member's_sign": {"agree": 24, "disagree": 0}, "on_each_pair's_order": {"agree": 260, "disagree": 10, "too_close_to_tell": 6}}, "PBEsol against r²SCAN+rVV10": {"on_each_member's_sign": {"agree": 24, "disagree": 0}, "on_each_pair's_order": {"agree": 263, "disagree": 8, "too_close_to_tell": 5}, "mean_difference": -0.836, "mean_absolute_difference_as_percent_of_the_mean_size": 19.0, "mean_absolute_difference_in_changes_between_members_as_percent_of_their_mean_size": 30.4}, "RPBE against r²SCAN+rVV10": {"on_each_member's_sign": {"agree": 24, "disagree": 0}, "on_each_pair's_order": {"agree": 264, "disagree": 7, "too_close_to_tell": 5}, "mean_difference": 0.532, "mean_absolute_difference_as_percent_of_the_mean_size": 12.1, "mean_absolute_difference_in_changes_between_members_as_percent_of_their_mean_size": 20.0}}}]}